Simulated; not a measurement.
{"material": "amorphous Sc₀.₉Sn₀.₁O₁.₅₅ on monolayer WS₂", "family": "amorphous insulators on monolayer channels", "design": {"channel": "WS2", "host": "Sc", "guest": "Sn", "share": 0.1, "nitrogen": 0}, "what": "one periodic stack of amorphous Sc₀.₉Sn₀.₁O₁.₅₅ and monolayer WS₂, with two interfaces", "formula": "Sc42Sn5W12H8O77S24", "method": "A stack is periodic, with one perfect trigonal prismatic sheet of 12 formula units between the two faces of a film of the insulator. The film was melted and quenched alone by the learned potential PET-MAD, with every mass set to 25 u, and four hydrogens on each face, which extra anions balance (two H₂O in an oxide). Restraints kept it within 21 Å, the anions apart, and each hydrogen on an anion near its face. That potential, with D3's dispersion, laid the sheet on the film and set the stack's height. Then r²SCAN+rVV10 relaxed its atoms for up to about eight steps at Γ, and r²SCAN at one other k-point lined up the sheet and the film's middle by the potentials at their atoms. The insulator's edges are medians over 6 cells of the glass alone, which PET-MAD quenched and r²SCAN relaxed. They are from PBE0 with 1/ε∞ of exact exchange, in one snapshot of PET-MAD's zero-point and 300 K vibrations. The sheet is cut from the 2H crystal, as r²SCAN+rVV10 relaxes that. Its edges are the free sheet's in HSE06, each moved as spin–orbit coupling moves r²SCAN's. The code is our DFT code, but for the crystal, the spin–orbit shifts and the glass's ε∞, which are VASP's.", "check_against_measurements": {"summary": "This method failed its check, against 20 barriers for holes by photoemission on MoS₂ and WS₂ of one or more layers. A change of insulator was 1.31 eV off (root mean square), where 0.5 was allowed and predicting no change gives 1.28. The values were 1.0 eV off, and the worst, one each of TiO₂ and ZnO, 2.5 eV. Three changes of channel on silica were 0.95 eV off, against 0.57. Six conduction edges by internal photoemission were from 0.4 eV too low to 1.4 eV too high. These figures are from before hydrogen was tethered to the anions in the melt. The channel's gap, which the barrier for electrons subtracts, is unchecked, as are the density, the permittivity and the bonds.", "properties": {}}, "caveats": ["The barriers rest on the dipoles of the film's faces, which the potential and the assumed amount of hydrogen set, and the standard errors leave that out. The potential feels no long-range field, and nothing keeps a film unpolarised. So a stack's barriers are for the film's middle, between faces whose own can differ by 2 eV. An insulator that is grown on a sheet may meet it quite differently, and its screening of the sheet's gap isn't included.", "A stack has a gap if r²SCAN gives it over 0.3 eV at its one k-point. The others are averaged in, and the mean is unsound if they are the majority.", "By our own rule, a cell is partly crystallised if its cations' strongest Bragg peak is over half a perfect crystal's. Glassy ones have 0.15 to 0.4 of it, and some lie between.", "The hybrid's gaps of these glasses can miss those of real films by about 2 eV either way. Silica's is 9.9 eV against a measured 8.9 (Afanas'ev and Stesmans, 2000).", "The quick quench leaves defects in some films, such as molecules of water, or silicon with under four anions."], "this_stack": {"electron_barrier_ev": 1.948, "hole_barrier_ev": 1.379, "r2scan_gap_at_one_k_point_ev": 1.615}, "mean_of_all_stacks": {"electron_barrier_ev": 2.176, "hole_barrier_ev": 1.15, "percent_with_a_gap": 75.0}, "partly_crystallised": false, "strongest_bragg_peak_of_the_cations": 0.226, "closest_pair_across_without_hydrogen": {"atoms": "S–O", "angstrom": 3.03}, "hydrogens_on_no_anion": 0, "oxygens_with_two_or_more_hydrogens": 1, "quench_ps": 14.4, "structure_from_learned_potential": {"lattice_angstrom": [[10.97, 0.0, 0.0], [-5.485, 9.5, 0.0], [0.0, 0.0, 24.027]], "sites_fractional": [["W", 0.1522, 0.652, 0.0617], ["S", 0.8202, 0.3203, 0.9965], ["S", 0.8182, 0.3177, 0.1266], ["W", 0.3194, 0.9864, 0.0611], ["S", 0.9862, 0.6522, 0.9966], ["S", 0.9863, 0.6549, 0.1269], ["W", 0.1533, 0.1532, 0.0609], ["S", 0.8207, 0.8194, 0.9942], ["S", 0.8161, 0.8199, 0.1228], ["W", 0.3182, 0.4839, 0.0597], ["S", 0.9877, 0.1545, 0.9955], ["S", 0.9844, 0.1499, 0.1253], ["W", 0.4854, 0.8184, 0.059], ["S", 0.1513, 0.4858, 0.996], ["S", 0.154, 0.4855, 0.1264], ["W", 0.4857, 0.3187, 0.0613], ["S", 0.153, 0.9862, 0.9961], ["S", 0.1519, 0.9863, 0.1259], ["W", 0.6527, 0.6517, 0.0587], ["S", 0.3202, 0.318, 0.9954], ["S", 0.3193, 0.3196, 0.1261], ["W", 0.8186, 0.9863, 0.0589], ["S", 0.4851, 0.651, 0.9939], ["S", 0.4865, 0.6509, 0.1224], ["W", 0.6521, 0.1528, 0.0606], ["S", 0.3174, 0.8187, 0.9956], ["S", 0.3219, 0.8206, 0.1254], ["W", 0.8204, 0.4861, 0.062], ["S", 0.4852, 0.1526, 0.996], ["S", 0.4858, 0.1525, 0.1263], ["W", 0.9858, 0.8193, 0.0608], ["S", 0.6542, 0.4829, 0.9965], ["S", 0.6522, 0.4879, 0.126], ["W", 0.9859, 0.3192, 0.0614], ["S", 0.6517, 0.9868, 0.9944], ["S", 0.651, 0.984, 0.1236], ["Sc", 0.672, 0.7359, 0.2636], ["Sn", 0.1695, 0.9053, 0.7871], ["O", 0.3042, 0.2803, 0.3541], ["O", 0.7929, 0.8741, 0.3161], ["O", 0.328, 0.4637, 0.2824], ["O", 0.3206, 0.4443, 0.8257], ["O", 0.5116, 0.5193, 0.4195], ["O", 0.5689, 0.5345, 0.8763], ["O", 0.3751, 0.0861, 0.3557], ["O", 0.3802, 0.2571, 0.4651], ["Sn", 0.593, 0.227, 0.3186], ["O", 0.6107, 0.477, 0.5362], ["O", 0.3203, 0.4528, 0.5186], ["O", 0.4746, 0.8714, 0.4642], ["O", 0.4454, 0.8572, 0.3316], ["Sc", 0.383, 0.5714, 0.7534], ["O", 0.7761, 0.0004, 0.2362], ["O", 0.7451, 0.9931, 0.6595], ["Sc", 0.8865, 0.14, 0.6055], ["O", 0.0897, 0.9834, 0.3329], ["Sc", 0.0264, 0.0138, 0.6958], ["O", 0.0251, 0.3997, 0.4628], ["Sc", 0.5149, 0.5994, 0.5523], ["O", 0.959, 0.1787, 0.7565], ["Sc", 0.4905, 0.4586, 0.3265], ["Sc", 0.33, 0.1272, 0.5372], ["Sc", 0.1106, 0.797, 0.6385], ["O", 0.4399, 0.248, 0.7227], ["O", 0.1543, 0.1427, 0.5347], ["Sc", 0.9599, 0.0132, 0.2665], ["Sc", 0.5415, 0.7171, 0.418], ["Sc", 0.7715, 0.1519, 0.724], ["O", 0.6601, 0.6671, 0.6175], ["O", 0.8488, 0.7151, 0.3914], ["O", 0.8566, 0.4446, 0.5737], ["Sc", 0.2265, 0.3163, 0.5865], ["Sc", 0.3127, 0.6676, 0.6448], ["O", 0.6208, 0.7499, 0.4984], ["Sc", 0.787, 0.5961, 0.5879], ["Sc", 0.8297, 0.435, 0.678], ["O", 0.0415, 0.939, 0.4502], ["Sc", 0.4193, 0.954, 0.3992], ["O", 0.1417, 0.1836, 0.2519], ["O", 0.4994, 0.7613, 0.228], ["O", 0.9197, 0.6364, 0.6605], ["O", 0.3699, 0.5092, 0.6239], ["Sc", 0.3145, 0.2677, 0.7894], ["O", 0.2878, 0.3653, 0.7234], ["O", 0.9031, 0.298, 0.665], ["Sc", 0.5554, 0.2181, 0.7787], ["Sn", 0.8205, 0.5506, 0.3379], ["O", 0.6339, 0.1192, 0.3795], ["O", 0.8768, 0.0167, 0.5368], ["Sn", 0.8636, 0.0005, 0.8104], ["O", 0.1497, 0.6423, 0.6004], ["O", 0.1233, 0.2202, 0.4218], ["Sc", 0.1482, 0.8302, 0.3114], ["O", 0.8048, 0.3586, 0.322], ["Sc", 0.9003, 0.9173, 0.3874], ["O", 0.1813, 0.7814, 0.3881], ["Sc", 0.667, 0.2762, 0.5625], ["Sc", 0.8092, 0.3004, 0.4202], ["Sc", 0.0016, 0.9299, 0.5437], ["O", 0.0746, 0.1892, 0.65], ["Sc", 0.4824, 0.4198, 0.6693], ["O", 0.0425, 0.3159, 0.563], ["O", 0.3324, 0.8654, 0.6665], ["O", 0.8539, 0.8814, 0.7405], ["Sn", 0.316, 0.839, 0.5213], ["O", 0.1231, 0.4709, 0.3399], ["Sc", 0.6836, 0.7684, 0.689], ["O", 0.5639, 0.5772, 0.7269], ["O", 0.975, 0.6733, 0.2864], ["Sc", 0.5825, 0.4024, 0.4573], ["O", 0.3528, 0.239, 0.6149], ["O", 0.8223, 0.146, 0.4563], ["O", 0.2339, 0.7052, 0.264], ["Sc", 0.1382, 0.3019, 0.3218], ["Sc", 0.7211, 0.022, 0.3279], ["O", 0.391, 0.7321, 0.8037], ["Sc", 0.5571, 0.9715, 0.6249], ["O", 0.5368, 0.6693, 0.3323], ["O", 0.5657, 0.0866, 0.6951], ["Sc", 0.996, 0.7327, 0.4491], ["O", 0.7042, 0.1085, 0.5672], ["Sc", 0.2884, 0.1444, 0.2842], ["O", 0.2838, 0.9701, 0.2514], ["O", 0.497, 0.7678, 0.6972], ["O", 0.4866, 0.2912, 0.2708], ["Sc", 0.2321, 0.1031, 0.4112], ["O", 0.8864, 0.8188, 0.226], ["O", 0.9306, 0.1365, 0.3297], ["Sc", 0.331, 0.6253, 0.3183], ["Sc", 0.4732, 0.9022, 0.7512], ["O", 0.652, 0.3941, 0.6403], ["O", 0.7161, 0.9125, 0.4083], ["O", 0.2, 0.9148, 0.5659], ["Sc", 0.0082, 0.207, 0.4876], ["O", 0.9155, 0.5294, 0.4111], ["O", 0.6709, 0.0034, 0.7827], ["O", 0.6757, 0.29, 0.4801], ["O", 0.3908, 0.0108, 0.7871], ["O", 0.2043, 0.5494, 0.712], ["O", 0.4812, 0.2931, 0.8324], ["O", 0.4388, 0.8002, 0.5741], ["O", 0.605, 0.0866, 0.267], ["O", 0.1444, 0.6736, 0.4896], ["O", 0.758, 0.3247, 0.7512], ["O", 0.6226, 0.3903, 0.3737], ["O", 0.3256, 0.5973, 0.4091], ["Sc", 0.3071, 0.4045, 0.4397], ["O", 0.9778, 0.8956, 0.626], ["Sc", 0.0408, 0.4952, 0.5422], ["O", 0.912, 0.7189, 0.5253], ["Sc", 0.3824, 0.0905, 0.6651], ["O", 0.3285, 0.9996, 0.4702], ["Sc", 0.1248, 0.5667, 0.4108], ["Sc", 0.6889, 0.9636, 0.4935], ["O", 0.1397, 0.0785, 0.7877], ["O", 0.4729, 0.0959, 0.5863], ["O", 0.1781, 0.9605, 0.6986], ["O", 0.6823, 0.5673, 0.2844], ["Sc", 0.093, 0.3373, 0.7067], ["Sc", 0.4284, 0.9067, 0.253], ["H", 0.4213, 0.6716, 0.2169], ["H", 0.1445, 0.6393, 0.2477], ["H", 0.9151, 0.7539, 0.2427], ["H", 0.7604, 0.0679, 0.2174], ["H", 0.3321, 0.7106, 0.8358], ["H", 0.6042, 0.5352, 0.9128], ["H", 0.5457, 0.4399, 0.8597], ["H", 0.3901, 0.4854, 0.8555]]}, "structure_after_r2scan": {"lattice_angstrom": [[10.97, 0.0, 0.0], [-5.485, 9.5, 0.0], [0.0, 0.0, 24.027]], "sites_fractional": [["W", 0.1031, 0.6034, 0.0469], ["S", 0.7705, 0.2711, 0.9808], ["S", 0.7698, 0.2695, 0.1117], ["W", 0.2702, 0.9369, 0.0465], ["S", 0.9369, 0.6037, 0.9815], ["S", 0.9365, 0.6037, 0.1126], ["W", 0.1036, 0.1029, 0.0462], ["S", 0.7703, 0.77, 0.9809], ["S", 0.7673, 0.7691, 0.1113], ["W", 0.2693, 0.4358, 0.0459], ["S", 0.9369, 0.1034, 0.9808], ["S", 0.9368, 0.1029, 0.1113], ["W", 0.4365, 0.7697, 0.0462], ["S", 0.1027, 0.4372, 0.9811], ["S", 0.1033, 0.4359, 0.1118], ["W", 0.4364, 0.2696, 0.0462], ["S", 0.103, 0.9357, 0.9811], ["S", 0.1037, 0.9369, 0.112], ["W", 0.6021, 0.6024, 0.0457], ["S", 0.27, 0.2692, 0.9806], ["S", 0.27, 0.2699, 0.1116], ["W", 0.7694, 0.9366, 0.046], ["S", 0.4356, 0.6028, 0.9804], ["S", 0.4352, 0.6018, 0.1112], ["W", 0.6034, 0.104, 0.0457], ["S", 0.2694, 0.7696, 0.9813], ["S", 0.2713, 0.7709, 0.1121], ["W", 0.7704, 0.4369, 0.0468], ["S", 0.436, 0.1031, 0.9807], ["S", 0.4374, 0.1036, 0.1118], ["W", 0.9364, 0.7699, 0.0469], ["S", 0.6036, 0.4353, 0.9813], ["S", 0.6028, 0.4366, 0.1117], ["W", 0.9365, 0.27, 0.0462], ["S", 0.6028, 0.9365, 0.9806], ["S", 0.6031, 0.9379, 0.1108], ["Sc", 0.6961, 0.7474, 0.2524], ["Sn", 0.1523, 0.8997, 0.7832], ["O", 0.3234, 0.3018, 0.3584], ["O", 0.7749, 0.8575, 0.3183], ["O", 0.3988, 0.5219, 0.283], ["O", 0.3032, 0.4256, 0.8385], ["O", 0.5411, 0.5427, 0.4186], ["O", 0.5826, 0.5754, 0.8612], ["O", 0.351, 0.071, 0.3621], ["O", 0.4043, 0.2773, 0.4687], ["Sn", 0.6321, 0.2464, 0.3138], ["O", 0.629, 0.4885, 0.544], ["O", 0.3438, 0.4695, 0.5196], ["O", 0.4867, 0.8867, 0.4693], ["O", 0.4742, 0.8679, 0.3338], ["Sc", 0.3873, 0.5695, 0.7727], ["O", 0.7842, 0.0002, 0.2385], ["O", 0.7897, 0.0164, 0.6675], ["Sc", 0.9001, 0.175, 0.6088], ["O", 0.0869, 0.9896, 0.3331], ["Sc", 0.9999, 0.0122, 0.6799], ["O", 0.0264, 0.4121, 0.4685], ["Sc", 0.528, 0.604, 0.5598], ["O", 0.0011, 0.198, 0.7553], ["Sc", 0.5275, 0.4615, 0.3337], ["Sc", 0.3461, 0.1426, 0.5421], ["Sc", 0.1208, 0.8075, 0.6423], ["O", 0.4508, 0.2606, 0.7273], ["O", 0.1708, 0.1554, 0.5336], ["Sc", 0.9705, 0.0242, 0.269], ["Sc", 0.5527, 0.7347, 0.433], ["Sc", 0.7947, 0.1675, 0.7351], ["O", 0.6611, 0.668, 0.6284], ["O", 0.869, 0.7254, 0.3915], ["O", 0.8675, 0.458, 0.5865], ["Sc", 0.2404, 0.3307, 0.5855], ["Sc", 0.3276, 0.6786, 0.6489], ["O", 0.6288, 0.7637, 0.5097], ["Sc", 0.8106, 0.6254, 0.5971], ["Sc", 0.8395, 0.4474, 0.6856], ["O", 0.0498, 0.9488, 0.4517], ["Sc", 0.4308, 0.9649, 0.4005], ["O", 0.1523, 0.206, 0.2636], ["O", 0.5217, 0.7802, 0.2205], ["O", 0.9365, 0.6499, 0.6696], ["O", 0.3703, 0.5166, 0.6288], ["Sc", 0.3115, 0.2608, 0.7995], ["O", 0.3023, 0.3725, 0.7337], ["O", 0.9195, 0.3143, 0.6744], ["Sc", 0.5598, 0.2246, 0.7835], ["Sn", 0.853, 0.5703, 0.3359], ["O", 0.6424, 0.1315, 0.379], ["O", 0.8932, 0.0393, 0.5409], ["Sn", 0.9236, 0.0276, 0.8037], ["O", 0.1622, 0.657, 0.6056], ["O", 0.1374, 0.2406, 0.425], ["Sc", 0.1703, 0.8575, 0.317], ["O", 0.8355, 0.381, 0.3155], ["Sc", 0.9036, 0.9228, 0.3864], ["O", 0.2084, 0.7812, 0.3878], ["Sc", 0.6727, 0.3052, 0.5716], ["Sc", 0.8114, 0.3137, 0.4246], ["Sc", 0.0128, 0.9432, 0.5401], ["O", 0.0908, 0.2059, 0.6471], ["Sc", 0.4907, 0.4372, 0.6772], ["O", 0.0594, 0.3395, 0.5658], ["O", 0.3176, 0.8736, 0.6796], ["O", 0.8763, 0.8828, 0.7445], ["Sn", 0.3268, 0.8548, 0.5248], ["O", 0.1421, 0.4739, 0.3445], ["Sc", 0.6848, 0.7812, 0.6965], ["O", 0.5612, 0.5989, 0.7344], ["O", 0.0088, 0.6934, 0.286], ["Sc", 0.6076, 0.4255, 0.4617], ["O", 0.3654, 0.2577, 0.6182], ["O", 0.829, 0.1602, 0.4598], ["O", 0.2548, 0.7172, 0.2643], ["Sc", 0.1235, 0.2857, 0.3377], ["Sc", 0.7101, 0.0057, 0.3279], ["O", 0.4203, 0.7571, 0.8086], ["Sc", 0.5739, 0.9912, 0.6325], ["O", 0.5228, 0.6491, 0.3135], ["O", 0.5798, 0.0848, 0.7109], ["Sc", 0.0087, 0.7424, 0.4504], ["O", 0.714, 0.1263, 0.5745], ["Sc", 0.3014, 0.159, 0.2906], ["O", 0.3048, 0.9866, 0.2567], ["O", 0.5189, 0.8124, 0.6904], ["O", 0.5032, 0.2992, 0.2789], ["Sc", 0.2459, 0.1167, 0.4195], ["O", 0.9067, 0.8376, 0.2252], ["O", 0.9262, 0.1191, 0.3391], ["Sc", 0.3313, 0.6459, 0.3254], ["Sc", 0.4374, 0.8971, 0.7477], ["O", 0.6622, 0.4125, 0.6496], ["O", 0.7214, 0.9158, 0.4153], ["O", 0.2146, 0.9329, 0.5711], ["Sc", 0.0177, 0.2262, 0.4898], ["O", 0.9346, 0.5413, 0.4113], ["O", 0.7483, 0.0316, 0.8041], ["O", 0.6936, 0.311, 0.4882], ["O", 0.373, 0.0175, 0.7883], ["O", 0.2371, 0.5716, 0.7207], ["O", 0.4835, 0.3014, 0.8365], ["O", 0.4461, 0.8265, 0.5818], ["O", 0.6189, 0.0922, 0.2664], ["O", 0.1583, 0.6876, 0.4931], ["O", 0.7648, 0.329, 0.7588], ["O", 0.6525, 0.3942, 0.3794], ["O", 0.3441, 0.6105, 0.4127], ["Sc", 0.3325, 0.4196, 0.4397], ["O", 0.9666, 0.8764, 0.6207], ["Sc", 0.046, 0.5125, 0.5469], ["O", 0.9249, 0.7253, 0.5263], ["Sc", 0.3789, 0.1091, 0.6708], ["O", 0.338, 0.0128, 0.4743], ["Sc", 0.138, 0.5738, 0.4167], ["Sc", 0.7042, 0.9855, 0.5003], ["O", 0.1175, 0.0621, 0.82], ["O", 0.4869, 0.1144, 0.5988], ["O", 0.1694, 0.9942, 0.7025], ["O", 0.7074, 0.5793, 0.287], ["Sc", 0.124, 0.359, 0.7052], ["Sc", 0.4414, 0.9148, 0.2498], ["H", 0.4424, 0.6846, 0.2223], ["H", 0.1533, 0.67, 0.2575], ["H", 0.9452, 0.7787, 0.2386], ["H", 0.7589, 0.0598, 0.2181], ["H", 0.4293, 0.7721, 0.8481], ["H", 0.6515, 0.6152, 0.8905], ["H", 0.5669, 0.4794, 0.8547], ["H", 0.366, 0.4646, 0.8702]]}, "definitions": "The barrier for holes is the channel's valence edge less the insulator's, and that for electrons is the insulator's conduction edge less the channel's. By our own rule, the glass's valence edge passes over one filled level for every 20 anions, which in oxides usually puts it 0.2 to 0.7 eV under the highest, and with nitrogen can put it further. Its conduction edge passes over up to as many empty levels that are spread over fewer than ten atoms.", "run_times": ["r²SCAN and HSE06 on the channel in our DFT code, 2 runs (3 to 12 atoms): 22 to 28 s each on 16 vCPUs (AMD EPYC, Intel Xeon).", "melt, quench and vibrations of the glass with PET-MAD, 6 runs (107 atoms): 2,195 to 3,935 s each on 4 vCPUs (AMD EPYC).", "r²SCAN relaxation of the glass in our DFT code, 6 runs (107 atoms): 68 to 383 s each on 16 vCPUs (AMD EPYC).", "levels of the glass in our DFT code, once with HSE06 and twice with dielectric-dependent PBE0, 6 runs (107 atoms): 268 to 546 s each on 16 vCPUs (AMD EPYC, Intel Xeon).", "melt and quench of the film with PET-MAD, 16 runs (132 atoms): 838 to 2,862 s each on 4 vCPUs (AMD EPYC, Intel Xeon).", "relaxation of the sheet on the film with PET-MAD and D3, 16 runs (168 atoms): 431 to 943 s each on 4 vCPUs (AMD EPYC).", "r²SCAN+rVV10 relaxation of the stack in our DFT code, 16 runs (168 atoms): 78 to 245 s each on 16 vCPUs (AMD EPYC, Intel Xeon)."]}